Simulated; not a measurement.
{"fragment": "CHC(O)CHC(C)O", "formula": "C5H2O2", "face": "Rh(211)", "about": "Part of a network of reactions for the thermal atomic layer deposition of Rh on itself. The slab was cut from the crystal at rev-vdW-DF2's lattice (a = 3.811 Å), and is 8.4 Å thick, with its lowest 50% of atoms held. It has (111) terraces three atoms wide, between (100) steps. In rev-vdW-DF2's tests of this slab with Cl, CO and an adatom, a finer k-mesh than the energies' moved an energy of adsorption by up to 0.02 eV (1.3%), a wider cell (where the site was the same) by 0.006 eV (0.4%), and more held layers by 0.03 eV (1.7%), where the percentages are of those energies' mean size. The clean slab has no moment in rev-vdW-DF2, but r²SCAN+rVV10 has a magnetic state that is 2 meV an atom lower, which isn't used.", "method": "Plane-wave PAW DFT. rev-vdW-DF2 made the structures and vibrations, from starts that learned potentials proposed, and r²SCAN+rVV10, optB88-vdW and RPBE are single points on those structures. optB88-vdW is close kin to rev-vdW-DF2, so their agreement shows little, and RPBE has no dispersion, so it binds large fragments too weakly. A star marks what is adsorbed. Each fragment is alone in its cell on a clean face, where a film that grows is crowded and rough. Energies are electronic, with no zero-point energy unless they say so. The slab is Rh72, with its lowest 36 atoms held, in a cell of 1.07 nm² by 25 Å, with a dipole correction. Its k-mesh is 2×2 shifted for structures and 3×3 for energies, which are extrapolated from a Gaussian smearing of 0.2 eV. Each energy had a search for lower electronic states. rev-vdW-DF2's also tested for a magnet, and the other methods have spin only where it found one. Free molecules and solids were relaxed in rev-vdW-DF2 too, in cells and meshes of their own, and each method has one cutoff for them and the slab. Atoms count as bonded within 1.22 times the sum of their covalent radii plus 0.1 Å, and hollows of different stacking aren't told apart. Wavenumbers are with the slab held still, so by the reduced mass the stretch of a bond to one of its atoms is too low, by up to about half where that atom is much the lighter.", "search": "The learned potential PET-MAD relaxed 112 starts, which were made by docking it at random sites. It then tried 96 changes to the lowest. Another learned potential relaxed 144 more starts. DFT relaxed 5 of the proposed structures.", "known_errors": ["Against 9 binding energies of H, O and small molecules on Ru, Rh and Ir, derived from measurements, the mean absolute error was 0.33 eV (29% of the mean size) in rev-vdW-DF2, 0.49 (43%) in r²SCAN+rVV10, 0.33 (29%) in optB88-vdW and 0.29 (25%) in RPBE. In rev-vdW-DF2, all of them were too strong. RPBE's error is mostly that of NH₃ and two alkanes, which it binds too weakly or not at all. In rev-vdW-DF2, 7 differences between them of over 0.2 eV (0.61 on average) were 25% off, and 100% had the right sign. So rev-vdW-DF2 missed our pass mark (0.2 eV and 25%, with differences under 50% off and 85% right in sign). Trends between faces are barely tested. No measured case had a halogen, a precursor or a large ligand, or was on Mo or a compound.", "A random 75 early fragments were searched again, about three times as hard and from another seed. In rev-vdW-DF2 that found a state over 0.1 eV lower (3% of a mean formation energy) in 6 of them, by at most 0.8 eV. The larger ones among them had had about 50 to 65 starts on PET-MAD, where later ones have 112."], "first_starts_that_became_something_else_on_PET-MAD": {"CC(O)CHCHCO*": 3, "cyclo[C(O)CH(C(C)(O))CH]*": 2, "cyclo[C(C)CHC(O)CHO]*": 2, "cyclo[C(O)CCHC(O)CH]*": 2, "others": 4}, "formation_energy_eV": {"reaction": "5 CH4(g) + 2 H2O(g) → CHC(O)CHC(C)O* + 11 H2(g)", "rev-vdW-DF2": 5.8, "r²SCAN+rVV10": 6.27, "optB88-vdW": 5.85, "RPBE": 8.39, "range": "2.59 eV, 39% of their mean size (0.47 eV without RPBE)", "signs": "agree"}, "in_rev-vdW-DF2": {"bonded": "C to 3 Rh; C to 1 Rh (×2); O to 1 Rh (×2); C to 2 Rh", "bonds_to_the_slab_Å": {"C1–Rh(s)": [1.98, 1.99, 2.01], "C2–Rh(s)": [2.38], "O3–Rh(s)": [2.08], "C4–Rh(s)": [2.13], "C7–Rh(s)": [2.02, 2.08], "O9–Rh(s)": [2.14]}, "own_bonds_Å": {"C1–C2": 1.48, "C2–O3": 1.31, "C2–C4": 1.46, "C4–H5": 1.1, "C4–C6": 1.49, "C6–C7": 1.47, "C7–H8": 1.1, "C6–O9": 1.28}, "bader_charge_e": -1.11, "bader_charges_e": {"C1": -0.32, "C2": 0.68, "O3": -1.01, "C4": -0.11, "H5": 0.09, "C6": 0.8, "C7": -0.24, "H8": 0.06, "O9": -1.05}, "work_function_eV": {"clean": 5.15, "with_it": 5.14}, "d_band_centre_of_the_bonded_atoms_when_clean_eV": -1.77, "largest_move_of_a_slab_atom_Å": 0.13, "wavenumbers_cm-1": "129 200 241 250 302 315 359 402 440 468 517 583 603 612 651 694 752 885 940 1063 1104 1184 1217 1310 1356 2934 3019", "poses_and_their_eV_above_it_on_the_structures_mesh": [["C to 3 Rh; C to 1 Rh (×2); O to 1 Rh (×2); C to 2 Rh", 0.0], ["C to 3 Rh; C to 1 Rh (×3); O to 1 Rh (×2); C to 2 Rh", 0.11], ["C to 3 Rh; C to 1 Rh (×3); O to 1 Rh (×2); C to 2 Rh", 0.19], ["C to 4 Rh; C to 1 Rh (×3); O to 1 Rh (×2); C to 2 Rh", 0.42], ["C to 4 Rh; O to 1 Rh (×2); C to 1 Rh (×2); C to 2 Rh", 0.57]], "structure_Å": "C1 0.00 0.00 0.04; C2 -0.40 -0.80 1.21; O3 -1.58 -0.58 1.75; C4 0.47 -1.89 1.63; H5 0.22 -2.44 2.54; C6 1.92 -1.84 1.25; C7 2.59 -3.06 0.78; H8 3.52 -3.30 1.32; O9 2.56 -0.74 1.33; Rh(s) -1.30 0.60 -1.34; Rh(s) 0.84 -1.11 -1.41; Rh(s) 1.15 1.47 -0.61; Rh(s) -0.56 -2.87 0.05; Rh(s) -2.71 -1.14 0.10; Rh(s) 2.93 -2.79 -1.25; Rh(s) 1.49 -4.56 0.00; Rh(s) 3.30 -0.23 -0.61"}, "run_times": ["a search for a fragment's poses with the learned potential PET-MAD (81 atoms): 549 s on 16 vCPUs (AMD EPYC).", "relaxations with a learned potential, and not DFT (81 atoms): 17 s on one shared H100.", "rev-vdW-DF2 relaxation of a slab, 6 runs (72 to 81 atoms): 34 to 263 s each on 16 vCPUs (AMD EPYC, Intel Xeon).", "rev-vdW-DF2 single point on a slab, with a search for lower electronic states, 3 runs (72 to 81 atoms): 25 to 1,615 s each on 16 vCPUs (AMD EPYC, Intel Xeon).", "r²SCAN+rVV10 single point on a slab, with a search for lower electronic states, 2 runs (72 to 81 atoms): 122 to 177 s each on 16 vCPUs (AMD EPYC).", "optB88-vdW single point on a slab, with a search for lower electronic states, 2 runs (72 to 81 atoms): 38 to 52 s each on 16 vCPUs (AMD EPYC).", "RPBE single point on a slab, with a search for lower electronic states, 2 runs (72 to 81 atoms): 29 to 101 s each on 16 vCPUs (AMD EPYC, Intel Xeon).", "rev-vdW-DF2 force constants of an adsorbate by finite differences in the DFT code, 2 runs (81 atoms): 413 to 509 s each on 16 vCPUs (AMD EPYC)."]}